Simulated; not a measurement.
{"formula": "BaCa(CO3)2", "space_group": "P2_1/m", "property": "point defect", "of": {"defect": "Ca on Ba's site"}, "method": {"name": "r²SCAN supercell at one k-point, searched from several starting structures in PBEsol, corrected for its size, and set against HSE06's band edges", "program": "VASP 6.6.1, with our DFT code for the band edges and the permittivity, and pydefect 0.10.1 for the correction", "known_error": "This sort of defect wasn't checked systematically, but donors' levels deeper than 0.1 eV were 0.4 eV from measured ones on average, and anion vacancies' 0.6 eV, and localised holes were up to 0.8 eV too deep; formation energies were 0.5 eV off for Schottky and Frenkel pairs, nearly all in halides, and a like calculation of neutral oxygen vacancies was 0.8 eV off."}, "notes": ["Charges from +2 to −4 were calculated, in a supercell of 80 atoms whose images lie 10.3 Å apart. There, at one mean-value k-point, away from Γ, VASP relaxed 23 defect structures with PBEsol, and then, with r²SCAN, the best at each charge that the defect held. A relaxation stops, often at its first step in the second functional, once it is predicted to gain under 4 meV more in the first or 8 meV in the second, and that gain is counted. One that runs out of steps may have up to 50 meV left. The size correction (after Kumagai and Oba) uses a static permittivity of 7.4 to 9.6 by axis.", "The remaining notes are on the crystal's structure and ground state.", "The gap in r²SCAN is typically 20 to 30% too narrow, by our tests."], "values": {"host_band_gap_eV": 6.72, "stable_charges": [1, 0, -2, -4], "transition_levels": [{"charges": "+1/0", "above_valence_band_eV": 1.09, "below_conduction_band_eV": 5.63, "kind": "hole localised at the defect"}, {"charges": "0/-2", "above_valence_band_eV": 5.54, "below_conduction_band_eV": 1.18}, {"charges": "-2/-4", "above_valence_band_eV": 6.18, "below_conduction_band_eV": 0.54}], "formation_energy_with_fermi_level_at_valence_band_top_eV": {"+1": -0.58, "0": 0.51, "-1": 6.18, "-2": 11.59, "-3": 17.97, "-4": 23.95}, "formation_energy_with_fermi_level_in_mid_gap_eV": 0.51, "growth_for_these_energies": {"favours_the_defect": "most", "chemical_potentials_from_elements_at_0_K_eV": {"Ca": -3.57, "Ba": -3.69}, "in_equilibrium_with": ["solid CaCO₃ from the Materials Project"]}, "opposite_growth": {"chemical_potentials_from_elements_at_0_K_eV": {"Ca": -5.34, "Ba": -5.39}, "in_equilibrium_with": ["solid BaCO₃ from the Materials Project"], "adds_to_formation_energy_eV": 0.06}, "unpaired_electrons": {"+1": 1, "0": 0, "-2": 0, "-4": 0}, "capture_of_a_carrier": {"charge_before": -2, "captures": "hole", "zero_phonon_line_eV": 5.4, "relaxation_energy_eV": 3.09, "mean_phonon_energy_meV": 56, "huang_rhys_factor": 55.6, "classical_barrier_to_nonradiative_capture_eV": 0.43, "emission_peak_if_radiative_eV": 2.31, "emission_width_at_300_K_eV": 1.1}}, "structure": {"cell": {"a": 6.541, "b": 5.249, "c": 8.094, "beta": 106.21}, "sites": [["Ba", "2e", 0.2102, 0.25, 0.3518], ["Ca", "2e", 0.3038, 0.25, 0.8767], ["C", "2e", 0.7478, 0.25, 0.399], ["C", "2e", 0.7531, 0.25, 0.8854], ["O", "2e", 0.64, 0.25, 0.5085], ["O", "2e", 0.9374, 0.25, 0.8638], ["O", "4f", 0.1923, 0.5382, 0.6538], ["O", "4f", 0.3475, 0.5394, 0.1064]], "relaxed_in": "r²SCAN", "starting_structure": "a measured one from the Crystallography Open Database"}, "ground_state": {"method": "r²SCAN", "program": "our DFT code", "energy_above_hull_meV_per_atom": 0, "magnetic_order": "none"}, "notes_on_the_results": {"notes": ["Aligned by the mean electrostatic potential, HSE06's valence-band top lies 0.87 eV below r²SCAN's, and its conduction-band bottom 0.47 eV above r²SCAN's, whose gap is 5.38 eV with the supercell's settings. Unless it is said below, a deep level stays put while those edges move, so its depth changes by that edge's shift.", "At the level (+1/0) the hole is localised on a pair of O that were 2.25 Å apart. Its energy is taken from the orbital that it empties, in the distorted cell with that orbital filled, since r²SCAN would spread it out, and moves with the valence-band top from r²SCAN to HSE06. The level (0/−2) takes more than one electron at once (negative U), and there the charge −1 lies 0.14 eV higher. The level (−2/−4) takes more than one electron at once (negative U), and there the charge −3 lies 0.20 eV higher.", "At a charge of 0, it has 9 O at 2.36 to 2.88 Å and 4 C at 2.95 to 3.40 Å, where Ba had 11 O at 2.74 to 3.15 Å and 5 C at 3.15 to 3.30 Å (of which 1 C is now 3.51 Å away and 2 O are now 3.51 to 3.61 Å away), and lies 0.3 Å off the site. At a charge of −2, it has 6 O at 2.11 to 2.82 Å and 2 C at 2.95 to 3.18 Å, where Ba had 11 O at 2.74 to 3.15 Å and 5 C at 3.15 to 3.30 Å (of which 3 C are now 3.39 to 4.25 Å away and 5 O are now 3.24 to 4.20 Å away), and lies 0.9 Å off the site, and one C atom has moved 0.8 Å away from the defect's site. At a charge of −4, it has 7 O at 2.40 to 2.57 Å and 4 C at 2.45 to 2.94 Å, where Ba had 11 O at 2.74 to 3.15 Å and 5 C at 3.15 to 3.30 Å (of which 2 C are now 4.07 Å away and 5 O are now 3.58 to 4.20 Å away), and lies 1.2 Å off the site. At a charge of +1 the defect has the localised hole. It is shared by two O, which close from 2.25 to 2.13 Å and hold 43% and 40% of its orbital.", "At a charge of −2 the defect can capture a hole from the valence-band top, which frees 5.40 eV. The atoms then move, by 5.6 amu^½ Å in mass-weighted distance, and give 3.09 eV to phonons, so the emission peaks at 2.31 eV. Of that relaxation, 0.42 eV is the correction for the cell's size, mostly for the ions' polarisation beyond it. The motion and its forces are only those within the cell. By the forces that set off that motion, the phonons' mean energy is 56 meV, and so the Huang–Rhys factor is 56. That makes the band 0.98 eV wide at half its height in the cold, and 1.10 eV at 300 K. The two states' parabolas cross 0.43 eV up, which is the classical barrier to capture without light. Any error in HSE06's gap passes into these energies. This capture is at the level (−1/−2), 5.40 eV above the valence-band top and 1.32 eV below the conduction-band bottom. That isn't among the levels above, since the state at a charge of −1 misses being stable by 0.14 eV where it comes nearest. In that state, with one unpaired electron and 53% of the atoms' spin on one C, it has 7 O at 2.33 to 2.97 Å and 3 C at 2.87 to 3.25 Å, where Ba had 11 O at 2.74 to 3.15 Å and 5 C at 3.15 to 3.30 Å (of which 2 C are now 3.76 to 4.02 Å away and 4 O are now 3.47 to 3.91 Å away), and lies 0.7 Å off the site. Stiff modes rule the phonons' mean energy, so the Huang–Rhys factor is a lower bound. The hole is taken from its band's edge, though by this method it first traps itself in this crystal, by 0.83 eV, which would lower the zero-phonon line by as much. In our tests in GaN, this method's emission peaks were 0.15 to 0.9 eV too low.", "By this method a hole also traps itself in the perfect crystal, by 0.83 eV, so no more than the rest of its depth binds it to the defect.", "O₂ is taken as no richer than at 1000 K and 1 bar, and all else is at 0 K. With the Fermi level less than 0.58 eV above the valence-band top, or less than 0.93 eV below the conduction-band bottom, its energy is below zero, so it would form until it had pushed the Fermi level back.", "The size correction reaches 2.4 eV, so the energy at a charge of −3 and −4 is less sure. By this method, the last electron at a charge of −2 and −4 is bound hardly more deeply, if at all, than one that traps itself in the perfect crystal, which gains 1.86 eV with its self-interaction avoided. So it may belong or pass to the host, and those charges may not be stable. An electron that might trap itself beside it wasn't sought. This Ca has its usual valence at a charge of 0, so at −2 and −4 the last electrons may be trapped on the host's atoms beside it. Places off the site weren't searched at a charge of 0, and so small an ion may lie lower at one. Only the nearest neighbours are listed, so longer bonds may be left out. HSE06 often makes so wide a gap too narrow, by a few tenths of an eV or, in the widest, by over 2 eV, so levels may lie further from one edge or both than is given, and one just inside the true gap may be missed. The edges' error also passes into the formation energies of charged states, and of those with a shallow or localised carrier."]}, "run_times": {"this_property": ["Our DFT code, r²SCAN single point (20 atoms, 36 k-points): 9 s on 4 vCPUs (AMD EPYC).", "Our DFT code, HSE06 single point with band energies (20 atoms, 24 k-points, bands at 2 k-points): 53 s on 16 vCPUs (AMD EPYC).", "Our DFT code, r²SCAN single point with band energies (20 atoms, 72 k-points, bands at 4 k-points): 15 s on 4 vCPUs (AMD EPYC).", "Our DFT code, r²SCAN DFPT Γ-point phonons, permittivity and Born charges with their ground state (20 atoms, 36 k-points, further k-points of its own for the field's response): 36 s on 16 vCPUs (AMD EPYC).", "pydefect, finite-size charge corrections, 39 runs: 2 to 7 s each on 4 vCPUs, summing to 98 s.", "Its runs, timed or not, include those on the perfect crystal, and any on an element, but not those behind its hull of competing phases."]}}